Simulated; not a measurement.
{"property": "adsorption energy", "adsorbate": "HNEtMe", "adsorbate_name": "ethylmethylamine", "adsorbate_formula": "C3H9N", "surface": "bare Ir(111)", "series": ["Adsorption of the secondary amines on bare Ir(111), changing the alkyl groups", "Adsorption of HNEtMe on the close-packed faces of bare metals, changing the metal"], "definition": "The energy of the slab with one adsorbate, less those of the relaxed clean slab and the free adsorbate, so that a negative one means binding. It has no zero-point, thermal or spin–orbit term.", "method": "Plane-wave PAW DFT, with a dipole correction and Gaussian smearing of 0.2 eV, extrapolated to none. r²SCAN+rVV10 relaxed the slabs at a cutoff of 570 eV with a shifted 2×2 mesh, and their energies are single points with a shifted 3×3 mesh. rev-vdW-DF2 and vdW-DF2 each relaxed the lowest structure and its references again, with no search of its own (so a looser form may be lower in it) and with the slab scaled to its own lattice, at 510 eV (570 for vdW-DF2). The free adsorbate is in a box, at Γ with 0.01 eV of smearing, relaxed from a conformer that the learned potential OrbMol chose. The DFT code's cutoffs are the middle of a smooth edge, and its single points have its search for lower electronic states. The slab's runs have no spin.", "slab": "The slab was cut from the bulk crystal, with 4 atomic layers. The lowest 2 are held at the bulk's places. Its cell has 64 Ir, and one adsorbate on one side, which is 0.98 per nm².", "search": "The learned potential PET-MAD with D3 and another learned potential proposed poses from 240 starts and 48 further moves. DFT took a few steps in 3 trials, and went on to relax 2. The search was for the whole molecule, and didn't look for its reactions, whose products may lie much lower. Starts were put in contact, so a barrier may lie between the gas and a structure here.", "known_errors": "Against 16 measured energies of NH₃ and small organic molecules on Cu, Ag, Au and Pt, r²SCAN+rVV10 failed our check. It missed them by 0.22 eV on average (31% of their mean), always binding too strongly, and changes between like cases by 0.22 eV (42%). The other methods' errors in the energies were 11% in rev-vdW-DF2, 34% in vdW-DF2 and 55% in RPBE (4 cases). Against the RPA on its own structures, on Cu, Ru, Mo and TiN, r²SCAN+rVV10 bound molecules more strongly by 0.42 eV on average (44%, in 38 cases), and atoms and radicals by 0.45 eV (12%, in 17). rev-vdW-DF2 did so by 21% and 13%. In 70 random cases, two searches that were at least as thorough as this one differed by over 0.05 eV in five (by up to 1.2 eV, or about 50%), and in a sixth only one of them found a minimum with the molecule whole. So a lower structure is missed in a few per cent or more. In 25 cases, 1.3 to 2 times the area moved the energy by 0.02 eV on average (1%), and 0.19 at most. On ten metallic faces two more held layers moved CO's and O's energies by 0.06 eV on average (2%), and by 0.13 at most. ", "adsorption_energy_eV": {"r²SCAN+rVV10": -1.75, "rev-vdW-DF2": -1.51}, "log10_of_the_desorption_rate_per_s": {"about": "Only an estimate, which takes the binding energy for the barrier. Its prefactor of 1e16 per second is assumed, and could be off by two or three powers of ten. Each 0.1 eV of error in the energy is about another, and r²SCAN+rVV10 mostly binds too strongly, so the true rate is probably higher, and may lie outside the range. A reaction may come first.", "150 °C": {"r²SCAN+rVV10": -5, "range_over_the_functionals": [-5, 3]}, "300 °C": {"r²SCAN+rVV10": 1, "range_over_the_functionals": [1, 6]}}, "in_r²SCAN+rVV10": {"geometry": {"about": "A bond here is a distance within 0.4 Å of the sum of two covalent radii, or 0.3 Å with H.", "binding": "Its N is bonded to 1 Ir of the surface.", "bonds_to_the_surface": {"adsorbate N (which had bonds to 2 C and 1 H) to surface Ir": {"ang": [2.19], "bond_index_ICOBI": [0.39]}}, "height_of_its_lowest_N_over_the_outermost_Ir_ang": 2.3, "its_most_changed_bonds_free_and_adsorbed_ang": {"C–N": [[1.455, 1.494], [1.452, 1.477]], "C–H": [[1.103, 1.089], [1.09, 1.101], [1.106, 1.097], [1.092, 1.095]]}, "angles_free_and_adsorbed_deg": {"at its bonded N": [[108.9, 109.5, 112.6], [105.9, 107.2, 111.2]]}, "largest_move_in_the_slab_but_for_H_ang": {"Ir": 0.12}, "shortest_distance_to_its_periodic_images_ang": 6.68}, "parts_of_the_energy_eV": {"straining_the_slab": 0.11, "straining_the_adsorbate": 0.14, "joining_the_two_in_those_shapes": -2.0}, "rVV10's_term_within_the_whole_eV": -0.52, "bader_charges_e": {"net_on_the_adsorbate's_atoms": 0.21, "at_its_closest_bonds_before_and_after": {"adsorbate N (which had bonds to 2 C and 1 H)": [-1.03, -1.0], "surface Ir": [-0.07, 0.12]}}, "dipole_of_the_free_adsorbate_debye": 0.9, "work_function_clean_and_covered_eV": [5.63, 4.26], "d_band_centre_of_the_clean_site_from_the_fermi_level_eV": {"Ir": -2.32}, "structure": {"about": "In Å, from the slab's nearest atom, with z along the outward normal.", "cell_ang": [[10.844, 0.0, 0.0], [-5.422, 9.391, 0.0], [0.0, 0.0, 28.0]], "adsorbate": ["C -1.37 1.68 3.19", "C -1.25 0.20 2.92", "N -0.01 -0.19 2.18", "C 1.20 0.30 2.87", "H -2.37 1.89 3.57", "H -1.26 2.26 2.26", "H -0.64 2.04 3.90", "H -1.24 -0.36 3.87", "H -2.09 -0.17 2.33", "H 0.03 -1.21 2.20", "H 1.13 0.10 3.95", "H 2.08 -0.21 2.46", "H 1.32 1.37 2.70"], "nearest_atoms_of_the_slab": ["Ir 0.00 0.00 0.00", "Ir -1.36 2.36 -0.12", "Ir -2.73 -0.01 -0.13", "Ir 2.73 -0.01 -0.13", "Ir 1.37 -2.37 -0.12", "Ir -1.37 -2.37 -0.13", "Ir 1.36 2.36 -0.13", "Ir 0.00 4.69 -0.12", "Ir -4.07 2.34 -0.12", "Ir -2.71 4.69 -0.12", "Ir -4.07 -2.36 -0.12"]}}, "as_the_other_functionals_relaxed_it": {"rev-vdW-DF2": {"lattice_longer_by_percent": 0.6, "bond_from_its_N_to_Ir_ang": 2.21}, "vdW-DF2": {"lattice_longer_by_percent": 4.0, "bond_from_its_N_to_Ir_ang": 2.32}}, "orbital_levels_from_the_vacuum_eV": {"about": "An empty level within 1.2 eV of the vacuum is left out.", "r²SCAN+rVV10": {"free_adsorbate": {"highest_filled": -5.27}}}, "runs_below": "They are those on the slab with its adsorbate, and any that ran out of memory. The references' had like inputs, and are left out with their warnings. The first steps were stopped after six on purpose, which the DFT code can call a failure.", "run_times": ["relaxations with a learned potential, and not DFT (77 atoms): 38 s on one shared H100.", "search for poses with the learned potential PET-MAD-S 1.6.0 and D3 (77 atoms): 980 s on 16 vCPUs (AMD EPYC).", "r²SCAN+rVV10 first steps from several poses in the DFT code (77 atoms): 876 s on 8 vCPUs (Intel Xeon).", "r²SCAN+rVV10 single point, 2 runs (77 atoms): 397 to 1,444 s each on 8 vCPUs (AMD EPYC, Intel Xeon).", "rev-vdW-DF2 relaxation (77 atoms): 104 s on 8 vCPUs (AMD EPYC).", "rev-vdW-DF2 single point (77 atoms): 143 s on 8 vCPUs (AMD EPYC).", "vdW-DF2 relaxation (77 atoms): 511 s on 8 vCPUs (AMD EPYC).", "vdW-DF2 single point (77 atoms): 203 s on 8 vCPUs (Intel Xeon)."]}